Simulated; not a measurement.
{"formula": "SrMnCoP2", "space_group": "I-4m2", "property": "band gap", "method": {"name": "HSE06, without phonons or spin–orbit coupling", "program": "dft", "known_error": "In our tests HSE06 and r²SCAN disagreed on which magnets are half-metals, as on Co₂MnSi and Co₂FeSi, and we have no test of one spin's gap against measurement."}, "notes": ["The run keeps the crystal's symmetry, so it could miss a gap that needs orbitals or charges to order.", "HSE06 exaggerates a metal's splitting of the spins, and can make a half-metal of one that really has no such gap, or no moments.", "The remaining notes are on the crystal's structure and ground state.", "r²SCAN puts the magnetic metals Cr, Fe and Co too low in energy beside many of their compounds, so one that has been made can seem unstable, most of all where that element is among its competing phases.", "r²SCAN can give a metal moments that are too large, or that the real one lacks, and can choose the wrong order."], "structure": {"cell": {"a": 3.832, "c": 12.074}, "sites": [["Sr", "2a", 0, 0, 0], ["Mn", "2c", 0, 0.5, 0.25], ["Co", "2d", 0, 0.5, 0.75], ["P", "4e", 0, 0, 0.3548]], "relaxed_in": "r²SCAN", "starting_structure": "a calculated one from the Open Quantum Materials Database"}, "values": {"band_gap_eV": 0.0, "gap_of_one_spin_eV": 1.07}, "ground_state": {"method": "r²SCAN", "program": "dft", "energy_above_hull_meV_per_atom": 62, "band_gap_eV": 0.0, "magnetic_order": "ferrimagnetic"}, "notes_on_the_results": {"notes": ["It is a half-metal in HSE06: the minority spin has a gap of 1.07 eV, with the Fermi level about 0.7 eV above the gap's lower edge.", "In r²SCAN it isn't a half-metal."]}, "run_times": {"this_property": ["HSE06 single point with band energies (5 atoms, 147 k-points, bands at 9 k-points, spin-polarised): 4.3 min on 16 vCPUs (AMD EPYC).", "HSE06 single point (5 atoms, 147 k-points, spin-polarised): 61 s on 16 vCPUs (AMD EPYC).", "Together these used 85 vCPU-minutes."]}}